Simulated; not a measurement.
{"formula": "BaMg2Pb2", "space_group": "P4/nmm", "property": "electric field gradients and quadrupole couplings", "method": {"name": "r²SCAN", "program": "dft", "known_error": "In our tests on 74 crystals, 83 quadrupole couplings of various elements lay typically 10% from the measured ones, and within 25% four times in five, though small ones can be far off."}, "notes": ["The gradients are for atoms at rest. Vzz is the tensor's principal value of largest size. A coupling is the size of eQVzz/h, for the isotope's tabulated quadrupole moment Q (Stone, IAEA, INDC(NDS)-0833, 2021). A site's number counts its element's sites in the structure's order.", "Spin–orbit coupling is left out, which can move the gradients at and beside Pb. In our tests it moved some heavy elements' by next to nothing, and Bi's in Bi₂Se₃ by over half."], "values": {"sites": {"Ba": {"Vzz_1e21_V_per_m2": 3.18, "asymmetry": 0.0, "isotope": "137Ba", "quadrupole_coupling_size_MHz": 18.2, "highest_NQR_line_MHz": 9.08}, "Mg1": {"Vzz_1e21_V_per_m2": -0.14, "asymmetry": 0.0, "Vzz_axis": "along c", "isotope": "25Mg", "quadrupole_coupling_size_MHz": 0.669, "highest_NQR_line_MHz": 0.201}, "Mg2": {"Vzz_1e21_V_per_m2": -0.87, "asymmetry": 0.0, "Vzz_axis": "along c (towards a neighbouring Pb)", "isotope": "25Mg", "quadrupole_coupling_size_MHz": 4.2, "highest_NQR_line_MHz": 1.26}, "Pb1": {"Vzz_1e21_V_per_m2": -52.4, "asymmetry": 0.0}, "Pb2": {"Vzz_1e21_V_per_m2": null}}}, "structure": {"origin_choice": 2, "cell": {"a": 4.985, "c": 12.297}, "sites": [["Ba", "2c", 0.25, 0.25, 0.25], ["Mg", "2a", 0.75, 0.25, 0], ["Mg", "2c", 0.25, 0.25, 0.6351], ["Pb", "2b", 0.75, 0.25, 0.5], ["Pb", "2c", 0.25, 0.25, 0.8661]], "relaxed_in": "r²SCAN", "starting_structure": "a measured one from the Crystallography Open Database"}, "ground_state": {"method": "r²SCAN", "program": "dft", "energy_above_hull_meV_per_atom": 0, "magnetic_order": "none"}, "notes_on_the_results": {"notes": ["In 10²¹ V/m², Vzz comes out as +0.01 (asymmetry 0.00) at Pb2. That isn't given as a value, since it changes much with the k-points.", "At Ba and Pb1, a coarser mesh of k-points may change the gradient by up to a quarter, or by 0.04 × 10²¹ V/m² where it is small.", "We haven't compared a gradient at Pb1 with measurement, so the known error doesn't cover it."]}, "run_times": {"this_property": ["r²SCAN single point with electric field gradients, 2 runs (10 atoms): 9 s (600 k-points) and 15 s (1,296 k-points) on 16 vCPUs (AMD EPYC)."]}}